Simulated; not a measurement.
{"formula": "Ca2PbMgBr8", "space_group": "P2/m", "property": "spin–orbit splittings at the band edges", "method": {"name": "r²SCAN with spin–orbit coupling", "program": "dft", "known_error": "In our tests on 11 semiconductors with no atom heavier than tellurium, r²SCAN's split-off energies were typically 5% under the measured ones (in Carrier and Wei, arXiv:cond-mat/0403409), while its gaps are usually too narrow, and its spin splittings have had only one test against measurement (Sakano et al., arXiv:1205.3005)."}, "notes": ["The bands, and so the gap, were made self-consistent with spin–orbit coupling, with no atom moved.", "The crystal has an inversion, which with time reversal keeps every level twofold, so no band's spins are split.", "Coordinates of k are in the reciprocal axes of the conventional cell.", "The remaining notes are on the crystal's structure and ground state.", "Without spin–orbit coupling, the gap in r²SCAN+rVV10 of a halide of Tl or Pb is typically about 10% too narrow.", "With spin–orbit coupling a gap in r²SCAN+rVV10 is usually too narrow, so it needn't be nearer the real one than the gap without."], "values": {"r²SCAN_gap_without_the_coupling_eV": 3.8, "r²SCAN_gap_with_the_coupling_eV": 3.15, "valence_top_at": "zone-boundary point k = (0.5, 0.5, 0)", "conduction_bottom_at": "zone-boundary point k = (0.5, 0, 0)", "valence_spin_splitting_meV": 0, "valence_spin_splitting_coefficient_α_eV_Å": 0, "conduction_spin_splitting_meV": 0, "conduction_spin_splitting_coefficient_α_eV_Å": 0}, "structure": {"cell": {"a": 6.447, "b": 8.57, "c": 6.825, "beta": 90.33}, "sites": [["Ca", "2i", 0, 0.2603, 0], ["Pb", "1g", 0.5, 0, 0.5], ["Mg", "1h", 0.5, 0.5, 0.5], ["Br", "2m", 0.2386, 0, 0.8595], ["Br", "2n", 0.2557, 0.5, 0.8298], ["Br", "4o", 0.2602, 0.2768, 0.3474]], "relaxed_in": "r²SCAN+rVV10", "starting_structure": "a calculated one from the Alexandria database"}, "ground_state": {"method": "r²SCAN+rVV10", "program": "dft", "energy_above_hull_meV_per_atom": 37, "magnetic_order": "none"}, "notes_on_the_results": {"notes": ["Without the coupling, neither edge is a threefold level that lies clear of the other bands, so no split-off energy is given."]}, "run_times": {"this_property": ["r²SCAN single point, 2 runs (12 atoms): 10 s (36 k-points) and 60 s (96 k-points) on 4 vCPUs (Intel Xeon).", "r²SCAN single point with band energies (12 atoms, 36 k-points, bands at 75 k-points): 11 s on 16 vCPUs (Intel Xeon).", "r²SCAN single point with band energies (12 atoms, 36 k-points, bands at 38 k-points): 28 s on 4 vCPUs (Intel Xeon).", "r²SCAN+SOC single point with band energies (12 atoms, 36 k-points, with a search for the band edges over many further k-points): 15 s on 16 vCPUs (Intel Xeon).", "Together these used 13 vCPU-minutes."]}}